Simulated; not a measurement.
{"formula": "NiPd3S4", "space_group": "P4_2/m", "property": "Seebeck coefficient against doping and temperature", "of": {"carriers": "electrons"}, "method": {"name": "Boltzmann equation at a constant relaxation time, on r²SCAN's bands with spin–orbit coupling", "program": "The DFT code and BoltzTraP2 26.3.1", "known_error": "In our tests on 18 doped crystals with gaps under 1 eV in r²SCAN, it missed 76 measured coefficients by 24 μV/K in the median, and nine in ten by under 100."}, "notes": ["BoltzTraP2 interpolated the bands from 99 k-points that symmetry leaves distinct, and misses further points near the edges by about 2 meV.", "The undoped values hang on the gap, and the coefficient above all on the assumption that electrons and holes have the same relaxation time.", "Each mass is that of one parabolic band with as many electrons and the same conductivity or Seebeck coefficient. Those are of the electrons alone, and count the undoped crystal's own among them.", "The values without an axis are for grains of all orientations side by side.", "While one sign of carrier conducts, the coefficient depends on how the relaxation time changes with energy, and not on its length. The second set of values has scattering in proportion to the density of states, which in doped crystals missed measurements by more, nearly always falling short, and sometimes had the wrong sign.", "Doping only moves the Fermi level in the static crystal's bands, which is crude at 10²¹ per cm³. Phonon drag and polarons are left out, and whether the crystal can be so doped or so heated isn't calculated."], "caution": "Some of these results are doubtful; see the notes after them.", "values": {"net_doping_per_cm3": [1e+18, 1e+19, 1e+20, 1e+21], "seebeck_coefficient_microvolt_per_K": {"300 K": [-411, -241, -84, -41], "600 K": [-216, -235, -151, -74], "900 K": [-195, -197, -187, -101]}, "seebeck_coefficient_with_scattering_by_density_of_states_microvolt_per_K": {"300 K": [-378, -197, -54, 17], "600 K": [-246, -224, -101, 15], "900 K": [-169, -165, -120, 1]}, "seebeck_coefficient_by_axis_microvolt_per_K": {"a": {"300 K": [-414, -240, -83, -35], "600 K": [-231, -242, -149, -65], "900 K": [-198, -199, -182, -91]}, "c": {"300 K": [-396, -243, -86, -59], "600 K": [-146, -200, -164, -100], "900 K": [-182, -189, -207, -130]}}, "conductivity_over_relaxation_time_1e18_per_ohm_m_s": {"300 K": [0.051, 0.48, 4.6, 37], "600 K": [0.64, 0.85, 4.5, 35], "900 K": [2.8, 3.0, 5.2, 32]}, "conductivity_over_relaxation_time_by_axis_1e18_per_ohm_m_s": {"a": {"300 K": [0.064, 0.6, 5.8, 42], "600 K": [0.78, 1.1, 5.6, 39], "900 K": [3.4, 3.6, 6.3, 36]}, "c": {"300 K": [0.024, 0.23, 2.3, 27], "600 K": [0.35, 0.45, 2.3, 26], "900 K": [1.6, 1.7, 2.9, 24]}}, "undoped_seebeck_coefficient_microvolt_per_K": {"300 K": -198, "600 K": -211, "900 K": -195}, "undoped_seebeck_coefficient_with_scattering_by_density_of_states_microvolt_per_K": {"300 K": -416, "600 K": -249, "900 K": -170}, "undoped_seebeck_coefficient_by_axis_microvolt_per_K": {"a": {"300 K": -248, "600 K": -228, "900 K": -198}, "c": {"300 K": 2, "600 K": -137, "900 K": -181}}, "undoped_conductivity_over_relaxation_time_1e18_per_ohm_m_s": {"300 K": 0.013, "600 K": 0.62, "900 K": 2.8}, "undoped_conductivity_over_relaxation_time_by_axis_1e18_per_ohm_m_s": {"a": {"300 K": 0.016, "600 K": 0.75, "900 K": 3.4}, "c": {"300 K": 0.0081, "600 K": 0.34, "900 K": 1.6}}, "undoped_carriers_of_each_sign_per_cm3": {"300 K": 2e+17, "600 K": 1.2e+19, "900 K": 6.1e+19}, "fermi_level_above_the_conduction_band_bottom_eV": {"300 K": [-0.06, 0.0, 0.12, 0.42], "600 K": [-0.05, -0.03, 0.1, 0.4], "900 K": [0.01, 0.01, 0.08, 0.37]}, "conductivity_mass_in_electron_masses": {"300 K": [0.59, 0.59, 0.61, 0.76], "600 K": [0.61, 0.61, 0.63, 0.81], "900 K": [0.67, 0.67, 0.68, 0.88]}, "seebeck_mass_in_electron_masses": {"300 K": [0.63, 0.63, 0.63, 1.4], "600 K": [0.65, 0.65, 0.67, 1.3], "900 K": [0.75, 0.76, 0.79, 1.2]}, "highest_power_factor_over_relaxation_time_1e10_W_per_m_K2_s": {"300 K": 6.2, "600 K": 19, "900 K": 33}, "doping_at_that_power_factor_per_cm3": {"300 K": 9e+20, "600 K": 1e+21, "900 K": 1e+21}, "seebeck_coefficient_at_that_power_factor_microvolt_per_K": {"300 K": -42, "600 K": -74, "900 K": -101}, "with_a_coefficient_of_at_least_100_microvolt_per_K": {"highest_power_factor_over_relaxation_time_1e10_W_per_m_K2_s": {"300 K": 3.6, "600 K": 12}, "doping_at_that_power_factor_per_cm3": {"300 K": 4e+19, "600 K": 3e+20}, "seebeck_coefficient_at_that_power_factor_microvolt_per_K": {"300 K": -137, "600 K": -101}}, "gap_of_these_bands_eV": 0.26}, "structure": {"cell": {"a": 6.399, "c": 6.544}, "sites": [["Ni", "2c", 0, 0.5, 0], ["Pd", "2e", 0, 0, 0.25], ["Pd", "4j", 0.4586, 0.2584, 0], ["S", "8k", 0.1802, 0.3202, 0.2237]], "relaxed_in": "r²SCAN", "starting_structure": "a calculated one, made by putting other elements into a structure from the Materials Project or the Crystallography Open Database and relaxing it with the learned potential PET-OMat"}, "ground_state": {"method": "r²SCAN", "program": "dft", "energy_above_hull_meV_per_atom": 0, "magnetic_order": "none"}, "notes_on_the_results": {"notes": ["The undoped crystal's own electrons and holes change the coefficient by 10 μV/K or more up to 10¹⁸ per cm³ at 300 K, up to 10¹⁹ at 600 K and up to 10²⁰ at 900 K, and the second set's often at heavier doping and lower temperature too. Those values hang on the gap, and on giving electrons and holes the same relaxation time. r²SCAN usually makes a gap too narrow. HSE06 gives these bands a gap of 1.06 eV.", "The bands have a gap of 0.26 eV, against a gap of 0.26 eV without spin–orbit coupling.", "Within 0.3 eV of their bottom, the conduction bands have minima at Γ (one valley).", "The highest power factor is sought among the dopings of 10¹⁷ to 10²¹ per cm³ that give the coefficient the carriers' own sign, and leave the Fermi level within 0.5 eV of the gap. At 600 and 900 K it is still rising at one of those limits. At 300 and 600 K its coefficient is under 100 μV/K in size, so the carriers' own conduction of heat would leave a poor thermoelectric.", "The remaining notes are on the crystal's structure and ground state.", "In r²SCAN, a gap as narrow as this crystal's is often half the real one, or less."]}, "run_times": {"this_property": ["r²SCAN+SOC single point with band energies, 3 runs (16 atoms, 96 k-points): from 32 s (bands at 26 k-points) to 66 s (bands at 82 k-points) on 16 vCPUs (Intel Xeon), summing to 2.4 min.", "BoltzTraP2, band interpolation and Boltzmann transport (16 atoms, 20 bands, 99 irreducible k-points): 5 s on 4 vCPUs (AMD EPYC).", "BoltzTraP2, band interpolation and search for valleys (16 atoms, 20 bands, 99 irreducible k-points): 2 s on 4 vCPUs (AMD EPYC).", "Together these used 39 vCPU-minutes."]}}